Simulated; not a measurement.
{"formula": "SmRh2", "space_group": "Fd-3m", "property": "relaxed structure and ground state", "method": {"name": "revPBE", "program": "our DFT code", "in_general": "The crystal is relaxed with density functional theory in our DFT code, a plane-wave PAW code, using revPBE, a GGA functional, with spin. DFT starts from a learned potential's guess (PET-MAD or PET-OMat) where that lies near the starting structure, and from the starting structure too where the guess goes far. A few collinear magnetic orders are tried wherever a moment survives, and the relaxation keeps the starting symmetry unless such an order lowers it. All this is at 0 K, for perfectly ordered crystals, without zero-point energy, spin–orbit coupling, a Hubbard U or long-range dispersion forces.", "caveats": ["Holding 4f in the core can leave false steps in formation energy against La and Lu, which keep it in the valence. We haven't measured them in revPBE. A frozen 4f shell overstates the lanthanides' contraction. In our r²SCAN tests against measured cells, insulators' volumes were typically 2% too large with Pr or Nd and 1 to 2% too small with Dy to Tm, against 0.5% too large with Y, La or Lu.", "Our PAW files hold the 4f electrons of Sm in the core, as those of a trivalent ion, so its 4f moments and levels are left out unless a method treats that shell by name."]}, "notes": ["Sm is calculated as trivalent, with its 4f electrons held in the core, so their moment and levels are left out. Its PAW file is pslibrary's, regenerated by Quantum ESPRESSO 7.5's atomic code with an added f projector that was set by agreement with VASP.", "Holding 4f in the core can leave false steps in formation energy against La and Lu, which keep it in the valence. We haven't measured them in revPBE. A frozen 4f shell overstates the lanthanides' contraction. In our r²SCAN tests against measured cells, insulators' volumes were typically 2% too large with Pr or Nd and 1 to 2% too small with Dy to Tm, against 0.5% too large with Y, La or Lu."], "structure": {"origin_choice": 2, "cell": {"a": 7.653}, "sites": [["Sm", "8a", 0.125, 0.125, 0.125], ["Rh", "16d", 0.5, 0.5, 0.5]], "relaxed_in": "revPBE", "starting_structure": "a measured one from the Crystallography Open Database", "before_relaxation": {"space_group": "Fd-3m", "origin_choice": 2, "cell": {"a": 7.54}, "sites": [["Sm", "8a", 0.125, 0.125, 0.125], ["Rh", "16d", 0.5, 0.5, 0.5]]}}, "values": {"volume_Å3_per_atom": 18.68, "density_g_per_cm3": 10.56, "formation_energy_eV_per_atom": -0.677, "band_gap_eV": 0.0, "magnetic_order_without_4f_moments": "none"}, "measured": ["Measured at an unlisted temperature: a = 7.540 Å (Zeitschrift für Metallkunde 64, 197, 1973; COD 1538084). The relaxed volume is 4.6% larger."], "notes_on_the_results": {"notes": ["Relaxed SmRh₂: space group Fd-3m, 6 atoms in the primitive cell, 18.68 Å³ per atom, 10.56 g/cm³", "Neighbours: Sm has 12 Rh at 3.17 Å and 4 Sm at 3.31 Å. Rh has 6 Rh at 2.71 Å and 6 Sm at 3.17 Å [icosahedron].", "Formation energy: −0.677 eV per atom, from rhombohedral Sm (space group R-3m) and fcc Rh (space group Fm-3m).", "Magnetism: no moments. No lower state came from starting with parallel spins. Sm's 4f moment is left out, since its 4f electrons are held in the core.", "Band gap (revPBE): none, so it is a metal. The density of states at the Fermi level, averaged over about 0.1 eV, is 0.49 per eV per atom."]}, "run_times": {"this_calculation": ["The learned potential PET-OMat, first guess at the structure, which DFT may not use (6 atoms): 7 s on 4 vCPUs (AMD EPYC).", "Our DFT code, revPBE single point, 5 runs (6 atoms): from 2 s (5×5×5 k-mesh, spin-polarised) to 6 s (7×7×7 k-mesh, spin-polarised, light settings) on 4 vCPUs (AMD EPYC), summing to 18 s.", "Our DFT code, revPBE relaxation (6 atoms, 7×7×7 k-mesh, 5 steps): 8 s on 4 vCPUs (AMD EPYC).", "Our DFT code, revPBE single point with band energies (6 atoms, 432 k-points, bands at 72 k-points): 7 s on 4 vCPUs (AMD EPYC).", "Together these used 2.7 vCPU-minutes."]}}